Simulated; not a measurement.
{"formula": "Ca5Pt2", "space_group": "C2/c", "property": "plasma frequency and Fermi velocity", "method": {"name": "r²SCAN", "program": "The DFT code and BoltzTraP2 26.3.1", "known_error": "In our tests on 28 metals, its plasma frequencies missed the measured ones by 13% in the median and were mostly too high, most of all in the magnets Fe and FeSn, at 1.7 and 2.6 times the measured."}, "notes": ["BoltzTraP2 interpolated the bands from 1103 irreducible k-points. The sums over the Fermi surface are at 300 K, without spin–orbit coupling. The plasma frequency is Drude's, unscreened. All electrons are taken to have one mean free path λ, which isn't calculated. Correlations that make electrons heavier are left out."], "values": {"plasma_frequency_eV": 2.61, "rms_fermi_velocity_1e5_m_per_s": 3.71, "resistivity_times_mean_free_path_1e-16_ohm_m2": 28.7, "lowest_plasma_frequency_eV": 2.17, "highest_plasma_frequency_eV": 2.95, "resistivity_times_mean_free_path_along_best_axis_1e-16_ohm_m2": 23.9, "resistivity_times_mean_free_path_along_worst_axis_1e-16_ohm_m2": 40.0}, "structure": {"cell": {"a": 16.141, "b": 6.672, "c": 7.614, "beta": 97.49}, "sites": [["Ca", "4e", 0, 0.0713, 0.25], ["Ca", "8f", 0.0891, 0.3935, 0.9173], ["Ca", "8f", 0.2169, 0.078, 0.3223], ["Pt", "8f", 0.111, 0.2142, 0.5838]], "relaxed_in": "r²SCAN", "starting_structure": "a calculated one from the Materials Project"}, "ground_state": {"method": "r²SCAN", "program": "dft", "energy_above_hull_meV_per_atom": 0, "magnetic_order": "none"}, "notes_on_the_results": {"notes": ["The plasma frequency is 2.95 eV at 16° from the normal to the ab plane, 2.67 along b and 2.17 at 16° from a, with a root mean square of 2.61.", "The resistivity times λ is 23.9 × 10⁻¹⁶ Ω m² at 15° from the normal to the ab plane, 26.4 along b and 40.0 at 15° from a, with a harmonic mean of 28.7."]}, "run_times": {"this_property": ["r²SCAN single point with band energies, 7 runs (14 atoms, 120 k-points): from 15 s (bands at 57 k-points) to 62 s (bands at 1,103 k-points) on 16 vCPUs (AMD EPYC), summing to 3.5 min.", "BoltzTraP2, band interpolation and Boltzmann transport, 4 runs (14 atoms, 7 bands): from 3 s (57 irreducible k-points) to 8 s (1,103 irreducible k-points) on 4 vCPUs (AMD EPYC), summing to 18 s.", "Together these used 57 vCPU-minutes."]}}